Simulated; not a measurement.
{"formula": "Hg3(AsO4)2", "space_group": "P2_1/c", "property": "Bader charges", "method": {"name": "r²SCAN, with Bader's analysis of the density", "program": "our DFT code", "known_error": "In our tests on over 100 crystals, our DFT code's and VASP's mean charges of an element differed by 0.01 e in the median, and by about 0.3 e at most, in perchlorates, where our DFT code's match a calculation with all the electrons."}, "notes": ["Sites are numbered by element in the order of the structure's list, and are given only where an element's atoms differ by 0.05 e or more.", "A Bader charge is not an oxidation state: in a salt it's usually smaller, and in an alloy it also counts how the atoms share the space.", "Our own script averages the atoms' charges, and gives any maximum of the density on a bond between two like atoms of a non-metal or metalloid to those atoms.", "The values leave out spin–orbit coupling.", "The remaining notes are on the crystal's structure and ground state.", "The gap in r²SCAN is typically 20 to 30% too narrow, by our tests."], "values": {"mean_charges_e": {"Hg": 1.18, "As": 2.79, "O": -1.14}, "charges_of_unlike_sites_e": {"O1": -1.12, "O2": -1.13, "O3": -1.17, "O4": -1.14, "O5": -1.12, "O6": -1.12, "O7": -1.12, "O8": -1.17}, "mean_basin_volumes_Å3": {"Hg": 19.8, "As": 7.9, "O": 14.7}}, "structure": {"cell": {"a": 10.15, "b": 11.781, "c": 6.548, "beta": 100.24}, "sites": [["Hg", "4e", 0.0475, 0.1208, 0.1667], ["Hg", "4e", 0.2989, 0.109, 0.6823], ["Hg", "4e", 0.337, 0.6657, 0.5856], ["As", "4e", 0.0979, 0.6314, 0.9105], ["As", "4e", 0.3957, 0.097, 0.2068], ["O", "4e", 0.0465, 0.2064, 0.5838], ["O", "4e", 0.0861, 0.5561, 0.6851], ["O", "4e", 0.1319, 0.5526, 0.1237], ["O", "4e", 0.2166, 0.728, 0.873], ["O", "4e", 0.2774, 0.0859, 0.9859], ["O", "4e", 0.2969, 0.1475, 0.3735], ["O", "4e", 0.45, 0.5383, 0.7681], ["O", "4e", 0.4798, 0.6857, 0.3105]], "relaxed_in": "r²SCAN", "starting_structure": "a measured one from the Crystallography Open Database"}, "ground_state": {"method": "r²SCAN", "program": "our DFT code", "energy_above_hull_meV_per_atom": 0, "magnetic_order": "none"}, "run_times": {"this_property": ["Our DFT code, r²SCAN single point with Bader charges (52 atoms, 60 k-points): 28 s on 16 vCPUs (AMD EPYC)."]}}